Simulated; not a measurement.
{"formula": "Nb5Ga2Ge", "space_group": "I4/mcm", "property": "electric field gradients and quadrupole couplings", "method": {"name": "r²SCAN", "program": "dft", "known_error": "In our tests on 74 crystals, 83 quadrupole couplings of various elements lay typically 10% from the measured ones, and within 25% four times in five, though small ones can be far off."}, "notes": ["The gradients are for atoms at rest. Vzz is the tensor's principal value of largest size. A coupling is the size of eQVzz/h, for the isotope's tabulated quadrupole moment Q (Stone, IAEA, INDC(NDS)-0833, 2021). A site's number counts its element's sites in the structure's order."], "caution": "Some of these results are doubtful; see the notes after them.", "values": {"sites": {"Nb1": {"Vzz_1e21_V_per_m2": 9.83, "asymmetry": 0.0, "isotope": "93Nb", "quadrupole_coupling_size_MHz": 76.0, "highest_NQR_line_MHz": 12.7}, "Nb2": {"Vzz_1e21_V_per_m2": 3.78, "asymmetry": 0.77, "isotope": "93Nb", "quadrupole_coupling_size_MHz": 29.2, "highest_NQR_line_MHz": 4.63}, "Ga": {"Vzz_1e21_V_per_m2": -4.23, "asymmetry": 0.89, "Vzz_axis": "at right angles to c", "isotope": "69Ga", "quadrupole_coupling_size_MHz": 17.5, "highest_NQR_line_MHz": 9.82}, "Ge": {"Vzz_1e21_V_per_m2": 2.84, "asymmetry": 0.0, "isotope": "73Ge", "quadrupole_coupling_size_MHz": 13.4, "highest_NQR_line_MHz": 2.24}}}, "structure": {"cell": {"a": 6.727, "c": 11.909}, "sites": [["Nb", "4c", 0, 0, 0], ["Nb", "16l", 0.1647, 0.6647, 0.1538], ["Ga", "8h", 0.3682, 0.8682, 0], ["Ge", "4a", 0, 0, 0.25]], "relaxed_in": "r²SCAN", "starting_structure": "a calculated one from the Alexandria database"}, "ground_state": {"method": "r²SCAN", "program": "dft", "energy_above_hull_meV_per_atom": 0, "magnetic_order": "none"}, "notes_on_the_results": {"notes": ["By Löwdin's projections, Ga's p orbital along the axis of Vzz holds 0.88 electrons, and the two across it 0.80 each on average. These counts move charge from anions to cations, so they compare only between sites with like neighbours, and to about 0.03 electron. In our tests an imbalance of under 0.2 electron followed the gradient poorly.", "At Nb1, Nb2 and Ge, a coarser mesh of k-points may change the gradient by up to a quarter, or by 0.04 × 10²¹ V/m² where it is small.", "Where the asymmetry is near 1, Vzz's sign and axis say little."]}, "run_times": {"this_property": ["r²SCAN single point with electric field gradients, 2 runs (16 atoms): 11 s (432 k-points) and 22 s (800 k-points) on 16 vCPUs (Intel Xeon).", "r²SCAN single point (16 atoms, 432 k-points): 23 s on 16 vCPUs (Intel Xeon).", "Together these used 15 vCPU-minutes."]}}